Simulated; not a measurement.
{"formula": "Ge0.5Ir0.5O2", "space_group": "P4_2/mnm", "property": "random alloy", "of": {"alloy": "Ge1-xIrxO2", "x": 0.5}, "method": {"name": "r²SCAN on a special quasirandom cell of 60 atoms, at 0 K and without the entropy of mixing", "program": "The DFT code (the second only in the runs whose times name it), and icet 4.0 for the arrangement", "known_error": "We have no test on such alloys, and in our tests on six alloys of two metals, the mixing energy missed the measured or fitted one by 17 meV per atom on average, and by 48 in Cu–Au."}, "notes": ["In our tests on metals, r²SCAN made strong magnets' moments 14% too large on average, and gave moments to many that have no magnetic order, which can also shift a mixing energy.", "Without a U, r²SCAN's gap in a compound with moments on an open d shell can be several times too narrow, or missing.", "Spin–orbit coupling is left out, though it is strong on Ir, and can change or remove the moments, and with them the order and any gap.", "The distances are means over each shared site's 6 nearest atoms.", "Our list of phases has no other structure of this formula, so none was compared."], "structure": {"cell": {"a": 4.458, "c": 3.027}, "sites": [[{"Ge": 0.5, "Ir": 0.5}, "2a", 0, 0, 0], ["O", "4f", 0.3064, 0.3064, 0]], "relaxed_in": "r²SCAN", "starting_structure": "one between the relaxed GeO2 and IrO2, both begun in the structure of GeO2, which is a measured one from the Crystallography Open Database"}, "values": {"mixing_energy_meV_per_atom": 43.2, "interaction_parameter_eV_per_shared_site": 0.519, "formation_energy_eV_per_atom": -1.34, "net_spin_moment_μB_per_atom": 0.06, "mean_sizes_of_spin_moments_in_atomic_spheres_μB": {"Ir": 0.18}, "density_g_per_cm3": 9.08, "volume_Å3_per_atom": 10.03, "volume_above_vegards_law_percent": 0.8, "mean_nearest_neighbour_distances_Å": {"Ge–O": 1.91, "Ir–O": 1.97}}, "ground_state": {"method": "r²SCAN", "program": "dft", "energy_above_hull_meV_per_atom": 43}, "notes_on_the_results": {"notes": ["The cell has no gap in r²SCAN, so HSE06 wasn't run.", "The mixing energy takes the end members on the cell's own k-points, and would be 43.2 meV per atom with them on their usual meshes. In our tests on small cells of metals, the k-points left errors of up to 4 meV per atom in the mixing energy.", "Neither end member was found to have moments. The cell was first relaxed without spin, and then again from 3 μB on each Ir, all parallel. That ended 2.0 meV per atom lower, and gives the values. No other start was tried, so a lower state may exist. A run without spin in both builds of the DFT code puts its energy on the end members' scale, which shifts it by 0.02 meV per atom.", "The structure is the supercell's average, in GeO2's symmetry, and the atoms lie up to 0.13 Å from its sites. A learned potential took the relaxation's first steps, and DFT finished it.", "The formation energy is relative to diamond Ge, fcc Ir and O₂ molecules."]}, "run_times": {"this_property": ["r²SCAN single point, 20 runs: from 4 s (6 atoms, 300 k-points, light settings) to 84 s (12 atoms, 160 k-points, spin-polarised, light settings) on 4 vCPUs, summing to 10 min.", "r²SCAN single point, 2 runs: 15 s (12 atoms, 192 k-points, spin-polarised, light settings) and 7.6 min (60 atoms, 180 k-points) on 16 vCPUs.", "r²SCAN relaxation (6 atoms, 160 k-points, 5 steps): 5 s on 4 vCPUs (AMD EPYC).", "r²SCAN relaxation, 3 runs: from 24 s (6 atoms, 588 k-points, spin-polarised, 5 steps) to 18 min (60 atoms, 80 k-points, 7 steps) on 16 vCPUs, summing to 19 min.", "r²SCAN single point with band energies, 3 runs (6 atoms): from 1 s (160 k-points, bands at 3 k-points) to 17 s (648 k-points, bands at 312 k-points) on 4 vCPUs, summing to 23 s.", "The learned potential PET-MAD, first guess at the structure, which DFT may not use (6 atoms): 14 s on 4 vCPUs (Intel Xeon).", "The learned potential PET-MAD, relaxations of the shaken end members, with the choice of their supercell (60 atoms): 31 s on 4 vCPUs (Intel Xeon).", "icet and the learned potential PET-MAD, search for a special quasirandom structure, and its relaxation to start DFT from (60 atoms): 28 s on 4 vCPUs (Intel Xeon).", "r²SCAN single point, 2 runs (60 atoms, spin-polarised): 11 min (80 k-points) and 15 min (180 k-points) on 16 vCPUs (Intel Xeon).", "r²SCAN single point (60 atoms, 80 k-points): 8.6 min on 4 vCPUs (Intel Xeon).", "r²SCAN relaxation (60 atoms, 80 k-points, spin-polarised, 5 steps): 8.4 min on 16 vCPUs (Intel Xeon).", "Together these used 18 vCPU-hours.", "Its runs, timed or not, include those on its pure end members."]}}